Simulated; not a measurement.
{"material": "amorphous Sn₀.₉Ti₀.₁O₂ on Si", "family": "amorphous insulators on silicon, germanium and other cubic channels", "design": {"channel": "Si", "host": "Sn", "guest": "Ti", "share": 0.1, "nitrogen": 0}, "what": "one periodic stack of amorphous Sn₀.₉Ti₀.₁O₂ and Si(001), with two interfaces", "formula": "Sn36Ti4O96Si88", "method": "A stack is periodic, with two abrupt interfaces on Si(001), and has no native oxide, interlayer, hydrogen or fixed charge. The insulator has just enough extra anions to take the electrons of the faces' cut bonds. The insulator was melted and quenched between the faces by the learned potential PET-MAD, with every mass set to 25 u, under restraints that keep the channel whole, its back bonds free of anions, the anions apart and the film unpolarised. Then r²SCAN relaxed it for up to about eight steps at one k-point, with the channel's inner planes held, and lined up the two sides by the potentials at their atoms. The insulator's edges are medians over 6 cells of the glass alone, which PET-MAD quenched and r²SCAN relaxed. They are from PBE0 with 1/ε∞ of exact exchange, in one snapshot of PET-MAD's zero-point and 300 K vibrations. The channel's edges are HSE06's at r²SCAN's lattice, with the valence edge raised as spin–orbit coupling raises r²SCAN's. The code is our DFT code, but for the channel's lattice and spin–orbit shift and the glass's ε∞, which are VASP's.", "check_against_measurements": {"summary": "This method failed its check, against internal photoemission from one group on 12 channels and photoemission from seven groups on silicon. Between channels, a change in the insulator's conduction edge over the channel's valence edge was 0.68 eV off (root mean square), where 0.5 was allowed and predicting no change gives 0.70. A change of insulator was 0.69 eV off for electrons, against 0.64, and 0.87 for holes, against 0.92. Without silica, both were about twice as far off as predicting no change. Against internal photoemission, the conduction edges of insulators other than silica lay 0.5 eV too low on silicon, on average, and 0.5 eV too high on germanium. Barriers for holes were 0.7 eV too high on average, and Al₂O₃'s and HfO₂'s on silicon 0.9 to 2.3 eV too high. Nine of the alloy channels weren't compared, SiGe among them. The channel's gap, which the barrier for electrons subtracts, is unchecked, as are the density, the permittivity and the bonds.", "properties": {}}, "caveats": ["The potential feels no long-range field, and it sets where the ions near the interface end up, and so the interface's dipole. Melting eight pairs again in r²SCAN moved their mean barriers by up to 0.7 eV, and the standard errors leave that out.", "A stack has a gap if r²SCAN gives it over 0.3 eV at its one k-point. The others are averaged in, and the mean is unsound if they are the majority.", "By our own rule, a cell is partly crystallised if its cations' strongest Bragg peak is over half a perfect crystal's. Glassy ones have 0.15 to 0.4 of it, and some lie between.", "The hybrid's gaps of these glasses can miss those of real films by about 2 eV either way. Silica's is 9.9 eV against a measured 8.9 (Afanas'ev and Stesmans, 2000)."], "this_stack": {"electron_barrier_ev": -0.706, "hole_barrier_ev": 3.009, "r2scan_gap_at_one_k_point_ev": 0.47}, "mean_of_all_stacks": {"electron_barrier_ev": null, "hole_barrier_ev": null, "percent_with_a_gap": 30.0}, "partly_crystallised": false, "strongest_bragg_peak_of_the_cations": 0.202, "mean_atom_of_the_channel_faces": {"bonds_to_insulator_anions": 2.062, "bonds_to_insulator_cations": 0.0, "bonds_along_the_face": 0.0, "share_with_under_four_bonds": 0.0}, "largest_force_left_ev_angstrom": 0.299, "quench_ps": 14.7, "structure_from_learned_potential": {"lattice_angstrom": [[10.88, 0.0, 0.0], [0.0, 10.88, 0.0], [0.0, 0.0, 31.698]], "sites_fractional": [["Si", 0.0024, 0.9921, 0.4262], ["Si", 0.3007, 0.2879, 0.4348], ["Si", 0.0146, 0.5181, 0.4328], ["Si", 0.2247, 0.7272, 0.4292], ["Si", 0.5271, 0.0146, 0.4304], ["Si", 0.7315, 0.2289, 0.4341], ["Si", 0.503, 0.4971, 0.4181], ["Si", 0.7105, 0.7049, 0.4356], ["Si", 0.1314, 0.3736, 0.3911], ["Si", 0.3811, 0.1275, 0.3889], ["Si", 0.1268, 0.8703, 0.3833], ["Si", 0.3699, 0.6291, 0.3834], ["Si", 0.6342, 0.3645, 0.3833], ["Si", 0.8738, 0.1246, 0.3873], ["Si", 0.6302, 0.8671, 0.3886], ["Si", 0.8706, 0.6234, 0.3894], ["Si", 0.0028, 0.2513, 0.3459], ["Si", 0.2536, 0.0029, 0.3446], ["Si", 0.9946, 0.7473, 0.3437], ["Si", 0.246, 0.4975, 0.3434], ["Si", 0.5001, 0.247, 0.3425], ["Si", 0.7509, 0.9972, 0.3444], ["Si", 0.5005, 0.7537, 0.3434], ["Si", 0.7535, 0.4997, 0.3434], ["Si", 0.125, 0.125, 0.3003], ["Si", 0.375, 0.375, 0.3003], ["Si", 0.125, 0.625, 0.3003], ["Si", 0.375, 0.875, 0.3003], ["Si", 0.625, 0.125, 0.3003], ["Si", 0.875, 0.375, 0.3003], ["Si", 0.625, 0.625, 0.3003], ["Si", 0.875, 0.875, 0.3003], ["Si", 0.0, 0.0, 0.2574], ["Si", 0.25, 0.25, 0.2574], ["Si", 0.0, 0.5, 0.2574], ["Si", 0.25, 0.75, 0.2574], ["Si", 0.5, 0.0, 0.2574], ["Si", 0.75, 0.25, 0.2574], ["Si", 0.5, 0.5, 0.2574], ["Si", 0.75, 0.75, 0.2574], ["Si", 0.125, 0.375, 0.2145], ["Si", 0.375, 0.125, 0.2145], ["Si", 0.125, 0.875, 0.2145], ["Si", 0.375, 0.625, 0.2145], ["Si", 0.625, 0.375, 0.2145], ["Si", 0.875, 0.125, 0.2145], ["Si", 0.625, 0.875, 0.2145], ["Si", 0.875, 0.625, 0.2145], ["Si", 0.0, 0.25, 0.1716], ["Si", 0.25, 0.0, 0.1716], ["Si", 0.0, 0.75, 0.1716], ["Si", 0.25, 0.5, 0.1716], ["Si", 0.5, 0.25, 0.1716], ["Si", 0.75, 0.0, 0.1716], ["Si", 0.5, 0.75, 0.1716], ["Si", 0.75, 0.5, 0.1716], ["Si", 0.125, 0.125, 0.1287], ["Si", 0.375, 0.375, 0.1287], ["Si", 0.125, 0.625, 0.1287], ["Si", 0.375, 0.875, 0.1287], ["Si", 0.625, 0.125, 0.1287], ["Si", 0.875, 0.375, 0.1287], ["Si", 0.625, 0.625, 0.1287], ["Si", 0.875, 0.875, 0.1287], ["Si", 0.9977, 0.0043, 0.0858], ["Si", 0.2426, 0.2601, 0.0832], ["Si", 0.0006, 0.5023, 0.084], ["Si", 0.2491, 0.748, 0.0865], ["Si", 0.4939, 0.0069, 0.0825], ["Si", 0.7461, 0.2485, 0.0853], ["Si", 0.5004, 0.5025, 0.0848], ["Si", 0.7418, 0.7513, 0.0859], ["Si", 0.1242, 0.3885, 0.0354], ["Si", 0.3711, 0.1472, 0.0372], ["Si", 0.1152, 0.8667, 0.0455], ["Si", 0.3772, 0.6316, 0.0421], ["Si", 0.6237, 0.3756, 0.0415], ["Si", 0.8712, 0.1257, 0.0418], ["Si", 0.6181, 0.8739, 0.0412], ["Si", 0.8636, 0.6229, 0.0439], ["Si", 0.9799, 0.2643, 0.9973], ["Si", 0.24, 0.9434, 0.9931], ["Si", 0.9621, 0.7687, 0.0031], ["Si", 0.2701, 0.5167, 0.9914], ["Si", 0.4684, 0.2988, 0.9959], ["Si", 0.7602, 0.98, 0.0002], ["Si", 0.4765, 0.7704, 0.9952], ["Si", 0.7736, 0.4723, 0.0003], ["Sn", 0.708, 0.1007, 0.9043], ["Sn", 0.6473, 0.6843, 0.5468], ["O", 0.7701, 0.0684, 0.8417], ["O", 0.763, 0.0085, 0.5145], ["O", 0.1331, 0.3894, 0.6319], ["O", 0.2883, 0.0848, 0.997], ["Sn", 0.8909, 0.9235, 0.8542], ["Sn", 0.2844, 0.3538, 0.6692], ["O", 0.1752, 0.7875, 0.7124], ["Sn", 0.4158, 0.6564, 0.9016], ["Sn", 0.195, 0.6591, 0.8242], ["O", 0.2218, 0.1232, 0.8971], ["Sn", 0.4657, 0.1218, 0.6782], ["Sn", 0.8976, 0.1534, 0.8013], ["O", 0.7975, 0.7804, 0.5677], ["O", 0.0219, 0.114, 0.8533], ["O", 0.151, 0.2617, 0.7077], ["O", 0.094, 0.0826, 0.4512], ["O", 0.1536, 0.8232, 0.7952], ["Ti", 0.7188, 0.6508, 0.8366], ["O", 0.5163, 0.477, 0.7985], ["O", 0.5509, 0.6546, 0.606], ["Ti", 0.2772, 0.9545, 0.7759], ["Sn", 0.8766, 0.8686, 0.5122], ["Sn", 0.3729, 0.6064, 0.5984], ["O", 0.0053, 0.9482, 0.6825], ["O", 0.1562, 0.9249, 0.9504], ["O", 0.3041, 0.4632, 0.5689], ["Sn", 0.1246, 0.7421, 0.9169], ["O", 0.4946, 0.1254, 0.5592], ["Ti", 0.9575, 0.4905, 0.8445], ["Sn", 0.8081, 0.5838, 0.7392], ["O", 0.2161, 0.4872, 0.7088], ["O", 0.9329, 0.5883, 0.6385], ["O", 0.9474, 0.4765, 0.4746], ["O", 0.1236, 0.6205, 0.4395], ["O", 0.7025, 0.5165, 0.9583], ["O", 0.2571, 0.6033, 0.9469], ["O", 0.7681, 0.3911, 0.6459], ["Sn", 0.3875, 0.2148, 0.7685], ["O", 0.5068, 0.2447, 0.9489], ["Sn", 0.0184, 0.8582, 0.7489], ["O", 0.832, 0.3245, 0.8131], ["O", 0.0417, 0.277, 0.5232], ["O", 0.0122, 0.6966, 0.9615], ["O", 0.4931, 0.6545, 0.5156], ["Sn", 0.6087, 0.7547, 0.6664], ["Sn", 0.4015, 0.1569, 0.9067], ["O", 0.0551, 0.3708, 0.8611], ["O", 0.3119, 0.6274, 0.7741], ["O", 0.2201, 0.1884, 0.5652], ["O", 0.5922, 0.331, 0.8563], ["Sn", 0.1128, 0.3957, 0.7545], ["O", 0.4049, 0.8557, 0.784], ["O", 0.0519, 0.8825, 0.8818], ["O", 0.536, 0.0595, 0.8847], ["Sn", 0.9553, 0.4199, 0.6577], ["O", 0.7304, 0.044, 0.6135], ["O", 0.9435, 0.225, 0.654], ["O", 0.3356, 0.1991, 0.64], ["O", 0.6238, 0.1257, 0.4416], ["O", 0.3194, 0.5475, 0.8547], ["O", 0.8719, 0.0062, 0.9124], ["O", 0.9096, 0.731, 0.7269], ["O", 0.6705, 0.6857, 0.7773], ["Sn", 0.1349, 0.84, 0.6533], ["O", 0.2024, 0.9549, 0.6104], ["O", 0.0492, 0.7719, 0.604], ["O", 0.6774, 0.0334, 0.9624], ["O", 0.1293, 0.0132, 0.7465], ["Sn", 0.7716, 0.2155, 0.6244], ["O", 0.8821, 0.3756, 0.9862], ["O", 0.4754, 0.6867, 0.7158], ["O", 0.6108, 0.2315, 0.6638], ["Sn", 0.1704, 0.2288, 0.8406], ["O", 0.7687, 0.2642, 0.9176], ["O", 0.285, 0.9707, 0.5326], ["O", 0.4231, 0.2974, 0.7111], ["O", 0.48, 0.9405, 0.4702], ["O", 0.2787, 0.6917, 0.6467], ["Sn", 0.1519, 0.3642, 0.5679], ["O", 0.4052, 0.3987, 0.4406], ["Sn", 0.8721, 0.3785, 0.5234], ["Sn", 0.3464, 0.0685, 0.5906], ["Sn", 0.6741, 0.4129, 0.9081], ["Sn", 0.0231, 0.1244, 0.7049], ["O", 0.7797, 0.5454, 0.5467], ["Sn", 0.607, 0.4195, 0.6807], ["Sn", 0.4882, 0.6861, 0.7835], ["O", 0.5634, 0.2016, 0.7786], ["O", 0.363, 0.8646, 0.9837], ["Ti", 0.4356, 0.4254, 0.8485], ["O", 0.3759, 0.0616, 0.7309], ["O", 0.9211, 0.8924, 0.4512], ["O", 0.7857, 0.5213, 0.8723], ["O", 0.0547, 0.6303, 0.868], ["O", 0.0345, 0.9812, 0.5313], ["O", 0.8465, 0.57, 0.8017], ["O", 0.2727, 0.7862, 0.4721], ["Sn", 0.6423, 0.0232, 0.5595], ["O", 0.2725, 0.3444, 0.7908], ["O", 0.6064, 0.5937, 0.4382], ["Sn", 0.41, 0.8229, 0.513], ["O", 0.557, 0.8611, 0.5521], ["O", 0.2687, 0.2362, 0.4805], ["O", 0.7411, 0.7439, 0.4843], ["O", 0.7871, 0.7791, 0.8585], ["O", 0.2749, 0.7642, 0.8794], ["O", 0.9552, 0.4539, 0.7204], ["Sn", 0.0544, 0.0535, 0.9163], ["Sn", 0.2989, 0.6494, 0.7092], ["O", 0.0598, 0.2439, 0.7867], ["O", 0.5004, 0.4899, 0.9008], ["O", 0.298, 0.7412, 0.5599], ["O", 0.034, 0.1907, 0.957], ["O", 0.6961, 0.4201, 0.7386], ["O", 0.2908, 0.096, 0.8093], ["O", 0.7934, 0.2641, 0.5648], ["O", 0.7776, 0.2956, 0.4755], ["O", 0.0793, 0.5299, 0.7965], ["O", 0.8669, 0.8772, 0.9878], ["O", 0.874, 0.145, 0.7387], ["O", 0.0011, 0.4726, 0.5629], ["O", 0.5164, 0.7201, 0.9488], ["O", 0.6923, 0.5922, 0.6861], ["Sn", 0.146, 0.1236, 0.5098], ["O", 0.3481, 0.2848, 0.8638], ["Sn", 0.1453, 0.8492, 0.5554], ["O", 0.0089, 0.7377, 0.5266], ["Sn", 0.6584, 0.3458, 0.7958], ["O", 0.4535, 0.986, 0.6373], ["O", 0.5404, 0.6843, 0.8478], ["Sn", 0.9265, 0.6404, 0.5783], ["O", 0.4308, 0.4724, 0.6528], ["O", 0.9184, 0.9501, 0.7925], ["O", 0.3678, 0.4045, 0.9813]]}, "structure_after_r2scan": {"lattice_angstrom": [[10.88, 0.0, 0.0], [0.0, 10.88, 0.0], [0.0, 0.0, 31.698]], "sites_fractional": [["Si", 0.0033, 0.9903, 0.4263], ["Si", 0.3005, 0.2913, 0.4357], ["Si", 0.0153, 0.5209, 0.4342], ["Si", 0.2251, 0.7274, 0.4292], ["Si", 0.5282, 0.0178, 0.4315], ["Si", 0.73, 0.233, 0.4342], ["Si", 0.502, 0.4983, 0.4197], ["Si", 0.7083, 0.7042, 0.4364], ["Si", 0.131, 0.3752, 0.3917], ["Si", 0.3796, 0.1285, 0.3897], ["Si", 0.1276, 0.8698, 0.383], ["Si", 0.3695, 0.629, 0.3835], ["Si", 0.6329, 0.3666, 0.3835], ["Si", 0.8734, 0.1258, 0.3884], ["Si", 0.6288, 0.8675, 0.3893], ["Si", 0.8698, 0.6237, 0.3899], ["Si", 0.0025, 0.2515, 0.3465], ["Si", 0.254, 0.0031, 0.3447], ["Si", 0.9944, 0.7468, 0.3442], ["Si", 0.246, 0.4973, 0.3439], ["Si", 0.4997, 0.2471, 0.3433], ["Si", 0.7509, 0.9976, 0.3454], ["Si", 0.5004, 0.7534, 0.3438], ["Si", 0.7533, 0.5001, 0.3437], ["Si", 0.125, 0.125, 0.3003], ["Si", 0.375, 0.375, 0.3003], ["Si", 0.125, 0.625, 0.3003], ["Si", 0.375, 0.875, 0.3003], ["Si", 0.625, 0.125, 0.3003], ["Si", 0.875, 0.375, 0.3003], ["Si", 0.625, 0.625, 0.3003], ["Si", 0.875, 0.875, 0.3003], ["Si", 0.0, 0.0, 0.2574], ["Si", 0.25, 0.25, 0.2574], ["Si", 0.0, 0.5, 0.2574], ["Si", 0.25, 0.75, 0.2574], ["Si", 0.5, 0.0, 0.2574], ["Si", 0.75, 0.25, 0.2574], ["Si", 0.5, 0.5, 0.2574], ["Si", 0.75, 0.75, 0.2574], ["Si", 0.125, 0.375, 0.2145], ["Si", 0.375, 0.125, 0.2145], ["Si", 0.125, 0.875, 0.2145], ["Si", 0.375, 0.625, 0.2145], ["Si", 0.625, 0.375, 0.2145], ["Si", 0.875, 0.125, 0.2145], ["Si", 0.625, 0.875, 0.2145], ["Si", 0.875, 0.625, 0.2145], ["Si", 0.0, 0.25, 0.1716], ["Si", 0.25, 0.0, 0.1716], ["Si", 0.0, 0.75, 0.1716], ["Si", 0.25, 0.5, 0.1716], ["Si", 0.5, 0.25, 0.1716], ["Si", 0.75, 0.0, 0.1716], ["Si", 0.5, 0.75, 0.1716], ["Si", 0.75, 0.5, 0.1716], ["Si", 0.125, 0.125, 0.1287], ["Si", 0.375, 0.375, 0.1287], ["Si", 0.125, 0.625, 0.1287], ["Si", 0.375, 0.875, 0.1287], ["Si", 0.625, 0.125, 0.1287], ["Si", 0.875, 0.375, 0.1287], ["Si", 0.625, 0.625, 0.1287], ["Si", 0.875, 0.875, 0.1287], ["Si", 0.9989, 0.0034, 0.0859], ["Si", 0.2445, 0.259, 0.0847], ["Si", 0.0029, 0.5007, 0.0846], ["Si", 0.2506, 0.7471, 0.0872], ["Si", 0.4959, 0.0046, 0.0833], ["Si", 0.7495, 0.2461, 0.0853], ["Si", 0.5038, 0.4991, 0.0854], ["Si", 0.7447, 0.7503, 0.0858], ["Si", 0.1286, 0.3866, 0.0368], ["Si", 0.3748, 0.1459, 0.041], ["Si", 0.1181, 0.8662, 0.0466], ["Si", 0.3808, 0.6301, 0.0442], ["Si", 0.6304, 0.3745, 0.0417], ["Si", 0.8759, 0.1252, 0.0412], ["Si", 0.623, 0.8758, 0.0415], ["Si", 0.8708, 0.6239, 0.0441], ["Si", 0.9875, 0.2645, 0.9984], ["Si", 0.2435, 0.9466, 0.9954], ["Si", 0.9712, 0.7687, 0.0032], ["Si", 0.2777, 0.5086, 0.9952], ["Si", 0.4748, 0.2911, 0.9984], ["Si", 0.7675, 0.9786, 0.0003], ["Si", 0.4785, 0.7701, 0.9988], ["Si", 0.7816, 0.473, 0.002], ["Sn", 0.7266, 0.1015, 0.904], ["Sn", 0.649, 0.6839, 0.5464], ["O", 0.7888, 0.0651, 0.8418], ["O", 0.763, 0.0073, 0.5116], ["O", 0.1351, 0.3798, 0.6285], ["O", 0.2867, 0.0875, 0.0022], ["Sn", 0.9059, 0.9209, 0.8547], ["Sn", 0.2835, 0.3531, 0.667], ["O", 0.1869, 0.7733, 0.7105], ["Sn", 0.4151, 0.6381, 0.9092], ["Sn", 0.2167, 0.6591, 0.821], ["O", 0.2424, 0.1424, 0.897], ["Sn", 0.4794, 0.1263, 0.6755], ["Sn", 0.9178, 0.1493, 0.8013], ["O", 0.7992, 0.7798, 0.5682], ["O", 0.0432, 0.1284, 0.8546], ["O", 0.1566, 0.2598, 0.7062], ["O", 0.0963, 0.0788, 0.4517], ["O", 0.184, 0.8271, 0.796], ["Ti", 0.7349, 0.6467, 0.8354], ["O", 0.5182, 0.469, 0.7887], ["O", 0.5544, 0.648, 0.6044], ["Ti", 0.3112, 0.9602, 0.7746], ["Sn", 0.8773, 0.8685, 0.5118], ["Sn", 0.3717, 0.6131, 0.594], ["O", 0.0213, 0.9425, 0.6846], ["O", 0.1654, 0.935, 0.9511], ["O", 0.2945, 0.4792, 0.5612], ["Sn", 0.1368, 0.7518, 0.9162], ["O", 0.4975, 0.13, 0.5587], ["Ti", 0.9801, 0.4996, 0.8455], ["Sn", 0.8307, 0.5904, 0.7382], ["O", 0.2191, 0.4855, 0.709], ["O", 0.9518, 0.589, 0.6381], ["O", 0.9483, 0.4798, 0.4762], ["O", 0.1239, 0.623, 0.4417], ["O", 0.718, 0.5254, 0.9596], ["O", 0.2658, 0.5907, 0.9499], ["O", 0.7894, 0.3847, 0.6432], ["Sn", 0.4041, 0.2223, 0.7667], ["O", 0.5102, 0.2328, 0.9522], ["Sn", 0.0518, 0.8605, 0.7495], ["O", 0.8461, 0.3144, 0.8122], ["O", 0.0384, 0.2768, 0.5225], ["O", 0.0269, 0.7016, 0.9612], ["O", 0.4888, 0.6551, 0.5185], ["Sn", 0.6221, 0.7571, 0.6623], ["Sn", 0.4219, 0.1705, 0.9025], ["O", 0.0787, 0.38, 0.8615], ["O", 0.3277, 0.6258, 0.7703], ["O", 0.22, 0.1933, 0.5644], ["O", 0.628, 0.3779, 0.8511], ["Sn", 0.1205, 0.3967, 0.7532], ["O", 0.4314, 0.8516, 0.7856], ["O", 0.0706, 0.8909, 0.8808], ["O", 0.556, 0.0722, 0.8821], ["Sn", 0.967, 0.4168, 0.6553], ["O", 0.7386, 0.0357, 0.6091], ["O", 0.9525, 0.2135, 0.6537], ["O", 0.3529, 0.21, 0.6361], ["O", 0.6234, 0.1295, 0.4425], ["O", 0.3305, 0.5489, 0.8557], ["O", 0.8916, 0.0098, 0.9125], ["O", 0.933, 0.7364, 0.7369], ["O", 0.6874, 0.6838, 0.7768], ["Sn", 0.151, 0.8425, 0.6526], ["O", 0.1998, 0.9679, 0.6099], ["O", 0.0549, 0.7768, 0.6048], ["O", 0.6898, 0.0279, 0.9605], ["O", 0.1609, 0.0126, 0.7447], ["Sn", 0.7811, 0.2049, 0.6244], ["O", 0.8886, 0.3751, 0.9874], ["O", 0.4906, 0.685, 0.7119], ["O", 0.6393, 0.2094, 0.6682], ["Sn", 0.1917, 0.2393, 0.8386], ["O", 0.7699, 0.2691, 0.9186], ["O", 0.2831, 0.9773, 0.5317], ["O", 0.4204, 0.2926, 0.7083], ["O", 0.4854, 0.9497, 0.4734], ["O", 0.2974, 0.7237, 0.6424], ["Sn", 0.1539, 0.3688, 0.5637], ["O", 0.4053, 0.401, 0.4427], ["Sn", 0.87, 0.3787, 0.5238], ["Sn", 0.3472, 0.0747, 0.5893], ["Sn", 0.6965, 0.4281, 0.9082], ["Sn", 0.0352, 0.1204, 0.7026], ["O", 0.7793, 0.5447, 0.5483], ["Sn", 0.6306, 0.4366, 0.6764], ["Sn", 0.5045, 0.678, 0.778], ["O", 0.5776, 0.2079, 0.7803], ["O", 0.3664, 0.8665, 0.9876], ["Ti", 0.4649, 0.4466, 0.8444], ["O", 0.4053, 0.0588, 0.7319], ["O", 0.9246, 0.8883, 0.4514], ["O", 0.8215, 0.5317, 0.8759], ["O", 0.0747, 0.6414, 0.8661], ["O", 0.0299, 0.986, 0.5322], ["O", 0.8575, 0.5605, 0.802], ["O", 0.2773, 0.7914, 0.4707], ["Sn", 0.643, 0.0263, 0.5564], ["O", 0.2801, 0.345, 0.7888], ["O", 0.6033, 0.5944, 0.4412], ["Sn", 0.4105, 0.8267, 0.5125], ["O", 0.5577, 0.8622, 0.5523], ["O", 0.2658, 0.2419, 0.4815], ["O", 0.7401, 0.743, 0.4852], ["O", 0.7941, 0.7822, 0.8571], ["O", 0.296, 0.7637, 0.8853], ["O", 0.9693, 0.4549, 0.7184], ["Sn", 0.0731, 0.065, 0.915], ["Sn", 0.317, 0.6377, 0.6999], ["O", 0.0743, 0.2453, 0.7865], ["O", 0.511, 0.4809, 0.9053], ["O", 0.2954, 0.7506, 0.5581], ["O", 0.0439, 0.196, 0.9573], ["O", 0.7248, 0.4309, 0.7363], ["O", 0.3129, 0.1015, 0.8091], ["O", 0.7943, 0.26, 0.5647], ["O", 0.773, 0.3002, 0.4761], ["O", 0.0937, 0.5335, 0.7959], ["O", 0.8741, 0.8754, 0.9886], ["O", 0.8921, 0.1358, 0.7393], ["O", 0.0, 0.4727, 0.5629], ["O", 0.5189, 0.7167, 0.9528], ["O", 0.7305, 0.6149, 0.6852], ["Sn", 0.1448, 0.1253, 0.5095], ["O", 0.382, 0.2978, 0.859], ["Sn", 0.1435, 0.8576, 0.5557], ["O", 0.0109, 0.7408, 0.5273], ["Sn", 0.6809, 0.3513, 0.79], ["O", 0.4483, 0.9897, 0.6361], ["O", 0.5569, 0.6441, 0.845], ["Sn", 0.9307, 0.6422, 0.5786], ["O", 0.3745, 0.5067, 0.6495], ["O", 0.9539, 0.9539, 0.7952], ["O", 0.3758, 0.3982, 0.9846]]}, "definitions": "The barrier for holes is the channel's valence edge less the insulator's, and that for electrons is the insulator's conduction edge less the channel's. By our own rule, the glass's valence edge passes over one filled level for every 20 anions, which in oxides usually puts it 0.2 to 0.7 eV under the highest, and with nitrogen can put it further. Its conduction edge passes over up to as many empty levels that are spread over fewer than ten atoms.", "notes_on_the_results": {"why_null": "Most of this design's stacks have no gap, so charge can cross their interfaces and pin the line-up. The mean barriers are left null, as are those of each stack with no gap."}, "run_times": ["r²SCAN and HSE06 on the channel's crystal in our DFT code (8 atoms): 26 s on 16 vCPUs (Intel Xeon).", "melt, quench and vibrations of the glass with PET-MAD, 6 runs (111 atoms): 895 to 1,900 s each on 4 vCPUs (AMD EPYC, Intel Xeon).", "r²SCAN relaxation of the glass in our DFT code, 6 runs (111 atoms): 127 to 674 s each on 16 vCPUs (AMD EPYC, Intel Xeon).", "levels of the glass in our DFT code, once with HSE06 and twice with dielectric-dependent PBE0, 6 runs (111 atoms): 401 to 671 s each on 16 vCPUs (AMD EPYC, Intel Xeon).", "melt and quench of the insulator on the channel with PET-MAD, 10 runs (224 atoms): 416 to 1,428 s each on 16 vCPUs (AMD EPYC, Intel Xeon).", "r²SCAN relaxation of the stack in our DFT code, 10 runs (224 atoms): 136 to 316 s each on 16 vCPUs (AMD EPYC, Intel Xeon)."]}